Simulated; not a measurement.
{"formula": "LiPrO2", "space_group": "P2_1/c", "property": "point defect", "of": {"defect": "Pr on Li's site"}, "method": {"name": "r²SCAN supercell at one k-point, searched from several starting structures in PBEsol, corrected for its size, and set against HSE06's band edges, with the 4f electrons of Pr held in the core, as many as Pr³⁺ has", "program": "VASP 6.6.1, with our DFT code for the band edges and the permittivity, and pydefect 0.10.1 for the correction", "known_error": "This sort of defect wasn't checked systematically, but donors' levels deeper than 0.1 eV were 0.4 eV from measured ones on average, and anion vacancies' 0.6 eV; any level at which the 4f shell of Pr gains or loses an electron is missing, and so is any charge that needs one; formation energies were 0.5 eV off for Schottky and Frenkel pairs, nearly all in halides, and a like calculation of neutral oxygen vacancies was 0.8 eV off."}, "notes": ["Charges from +2 to −4 were calculated, in a supercell of 64 atoms whose images lie 9.5 Å apart. There, at one mean-value k-point, away from Γ, VASP relaxed 28 defect structures with PBEsol, and then, with r²SCAN, the best at each charge that the defect held. A relaxation stops, often at its first step in the second functional, once it is predicted to gain under 4 meV more in the first or 8 meV in the second, and that gain is counted. One that runs out of steps may have up to 50 meV left. The size correction (after Kumagai and Oba) uses a static permittivity of 15.1 to 19.5 by axis.", "Aligned by the mean electrostatic potential, HSE06's valence-band top lies 0.74 eV below r²SCAN's, and its conduction-band bottom 0.22 eV above r²SCAN's, whose gap is 3.99 eV with the supercell's settings. The 4f electrons of Pr are held in the core, so any band edge, level or trapping that they would bring is left out. Unless it is said below, a deep level stays put while those edges move, so its depth changes by that edge's shift.", "The competing phases have Pr only as trivalent, so a real phase with another valence could raise the defect's least cost.", "The remaining notes are on the crystal's structure and ground state.", "Pr is calculated as trivalent, with its 4f electrons held in the core, so their moment and levels are left out. Its PAW file is pslibrary's, regenerated with an added f projector that was set by agreement with VASP.", "Pr's filled 4f level can really lie above the anions' bands, and narrow the gap greatly.", "The gap in r²SCAN is usually too narrow, unless a real 4f level lies inside it."], "caution": "Some of these results are doubtful; see the notes after them.", "values": {"host_band_gap_eV": 4.96, "stable_charges": [2, 1, 0, -1], "further_charges_may_be_stable": true, "transition_levels": [{"charges": "+2/+1", "above_valence_band_eV": 4.02, "below_conduction_band_eV": 0.94}, {"charges": "+1/0", "above_valence_band_eV": 4.31, "below_conduction_band_eV": 0.64}, {"charges": "0/-1", "above_valence_band_eV": 4.55, "below_conduction_band_eV": 0.41}], "formation_energy_with_fermi_level_at_valence_band_top_eV": {"+2": -4.92, "+1": -0.9, "0": 3.41, "-1": 7.97}, "formation_energy_with_fermi_level_in_mid_gap_eV": 0.04, "growth_for_these_energies": {"favours_the_defect": "most", "chemical_potentials_from_elements_at_0_K_eV": {"Pr": -0.05, "Li": -0.02}, "in_equilibrium_with": ["solid LiPr₂O₃ from Alexandria"]}, "opposite_growth": {"chemical_potentials_from_elements_at_0_K_eV": {"Pr": -7.25, "Li": -2.42}, "in_equilibrium_with": ["O₂ gas at 1000 K and 1 bar", "solid Li₂O from the Materials Project"], "adds_to_formation_energy_eV": 4.8}, "unpaired_electrons_outside_4f_shells": {"+2": 0, "+1": 1, "0": null, "-1": 1}, "capture_of_a_carrier": {"charge_before": 1, "captures": "hole", "zero_phonon_line_eV": 4.02, "relaxation_energy_eV": 0.88, "mean_phonon_energy_meV": 50, "huang_rhys_factor": 17.7, "classical_barrier_to_nonradiative_capture_eV": 2.79, "emission_peak_if_radiative_eV": 3.14, "emission_width_at_300_K_eV": 0.57}}, "structure": {"cell": {"a": 5.813, "b": 6.146, "c": 5.827, "beta": 102.26}, "sites": [["Li", "4e", 0.1638, 0.1418, 0.1888], ["Pr", "4e", 0.2989, 0.57, 0.1984], ["O", "4e", 0.0733, 0.6305, 0.7961], ["O", "4e", 0.4084, 0.2386, 0.9838]], "relaxed_in": "r²SCAN", "starting_structure": "a calculated one from the Materials Project"}, "ground_state": {"method": "r²SCAN", "program": "our DFT code", "energy_above_hull_meV_per_atom": 0, "magnetic_order_without_4f_moments": "none"}, "notes_on_the_results": {"notes": ["It isn't clear whether one of its orbitals shifts with a band edge from r²SCAN to HSE06, which leaves its level (−1/−2) unsettled.", "At a charge of +2, it has 5 O at 2.21 to 2.47 Å, where Li had 4 O at 1.90 to 2.13 Å, and lies 0.5 Å off the site. At a charge of +1, with one unpaired electron and 41% of the atoms' spin on one Pr, it has 5 O at 2.21 to 2.53 Å, where Li had 4 O at 1.90 to 2.13 Å, and lies 0.5 Å off the site. At a charge of 0, it has 5 O at 2.21 to 2.60 Å, where Li had 4 O at 1.90 to 2.13 Å, and lies 0.6 Å off the site. At a charge of −1, with one unpaired electron and 55% of the atoms' spin on two Pr, it has 5 O at 2.26 to 2.71 Å and 1 Li at 2.70 Å, where Li had 4 O at 1.90 to 2.13 Å, and lies 0.7 Å off the site. At a charge of −2, it has 5 O at 2.29 to 2.74 Å and 1 Li at 2.67 Å, where Li had 4 O at 1.90 to 2.13 Å, and lies 0.7 Å off the site.", "At a charge of +1 the defect can capture a hole from the valence-band top, which frees 4.02 eV. The atoms then move, by 2.5 amu^½ Å in mass-weighted distance, and give 0.88 eV to phonons, so the emission peaks at 3.14 eV. Of that relaxation, 0.36 eV is the correction for the cell's size, mostly for the ions' polarisation beyond it. The motion and its forces are only those within the cell. By the forces that set off that motion, the phonons' mean energy is 50 meV, and so the Huang–Rhys factor is 18. That makes the band 0.49 eV wide at half its height in the cold, and 0.57 eV at 300 K. The two states' parabolas cross 2.8 eV up, which is the classical barrier to capture without light. Any error in HSE06's gap passes into these energies. Stiff modes rule the phonons' mean energy, so the Huang–Rhys factor is a lower bound. This isn't the light of a transition within Pr's own d or f shells, which wasn't calculated. The hole is taken from its band's edge, though by this method it first traps itself in this crystal, by 0.27 eV, which would lower the zero-phonon line by as much. In our tests in GaN, this method's emission peaks were 0.15 to 0.9 eV too low.", "The spin isn't settled, since with two unpaired electrons the charge of 0 lies only about 0.06 eV higher than with none.", "The energy at a charge of −2 turns on whether one of its orbitals shifts with a band edge from r²SCAN to HSE06, so neither that nor its levels are settled. Whether a charge more negative than −1 is stable isn't known, since that turns on an energy that this method can't give.", "These numbers aren't settled, and are only for information. With the Fermi level at the valence-band top, the formation energy came out at 12.84 eV at a charge of −2, 18.40 eV at −3 and 24.20 eV at −4. Counted from the valence-band top, the runs put the level (−1/−2) at 4.87 eV.", "O₂ is taken as no richer than at 1000 K and 1 bar, and all else is at 0 K. With the Fermi level less than 2.46 eV above the valence-band top its energy is below zero, so it would form until it had pushed the Fermi level back. The supercell's shape and volume were held, and the strain around this Pr reaches its images, so the formation energies may be too high or too low.", "The charge 0 is stable by only 0.12 eV, which is within this method's error, so it may not be stable at all. Each charge's spin was chosen at a k-point that splits degenerate levels, and in PBEsol unless another came close there, so a higher one may be the true one. Only the nearest neighbours are listed, so longer bonds may be left out. HSE06 often makes so wide a gap too narrow, by a few tenths of an eV or, in the widest, by over 2 eV, so levels may lie further from one edge or both than is given, and one just inside the true gap may be missed. The edges' error also passes into the formation energies of charged states, and of those with a shallow or localised carrier.", "The remaining notes are on the crystal's structure and ground state.", "Learned potentials relaxed some other structures of this formula and put them higher, and DFT didn't calculate them, so one may still be lower."]}, "run_times": {"this_property": ["Our DFT code, r²SCAN single point (16 atoms, 48 k-points): 10 s on 4 vCPUs (AMD EPYC).", "Our DFT code, HSE06 single point with band energies (16 atoms, 30 k-points, bands at 3 k-points): 73 s on 16 vCPUs (AMD EPYC).", "Our DFT code, r²SCAN single point with band energies (16 atoms, 90 k-points, bands at 4 k-points): 12 s on 4 vCPUs (AMD EPYC).", "Our DFT code, r²SCAN DFPT Γ-point phonons, permittivity and Born charges with their ground state (16 atoms, 48 k-points, 4×4×4 k-mesh for the field's response in a reduced basis, 128-point k-mesh for the sum of the electric susceptibility): 4.5 min on 16 vCPUs (AMD EPYC).", "pydefect, finite-size charge corrections, 31 runs: 1 to 3 s each on 4 vCPUs (AMD EPYC), summing to 65 s.", "Its runs, timed or not, include those on the perfect crystal, and any on an element, but not those behind its hull of competing phases."]}}